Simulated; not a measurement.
{"formula": "CeCd2MnO6", "space_group": "P2_1/c", "property": "refractive index and optical absorption", "method": {"name": "r²SCAN+U by independent particles, moved to HSE06's gap, without excitons, local fields, phonons or spin–orbit coupling", "program": "dft", "known_error": "We have no test on magnets, and in our tests on 54 other crystals with direct gaps over 1.2 eV, it missed the refractive index measured below the gap by 3% on average."}, "notes": ["In a magnet one shift for all transitions is crude, and those within an ion's own shell, which colour many such crystals, are missing. r²SCAN+U misplaces the f levels of Ce, so the transitions from or to them are unreliable.", "The onsets share the error of HSE06's gap. In our tests on 44 magnetic insulators of 3d metals, HSE06 missed the measured gap, mostly an edge of absorption, by 0.7 eV on average, and was usually too wide.", "Coordinates of k are in the reciprocal axes of the conventional cell.", "The remaining notes are on the crystal's structure and ground state.", "In our tests on oxides, the gap in r²SCAN with a U missed measured ones by 0.5 eV on average, and was about as often too wide as too narrow.", "r²SCAN+U can choose the wrong magnetic order, or give one to a crystal that really has none."], "values": {"refractive_index_at_long_wavelengths": 2.35, "electronic_permittivity": 5.51, "refractive_index_at_589_nm": 2.47, "refractive_index_at_589_nm_by_polarisation": {"at 16° from c": 2.43, "at 19° from a": 2.48, "along b": 2.49}, "birefringence_at_long_wavelengths": 0.051, "birefringence_at_589_nm": 0.056, "abbe_number": 15, "onset_of_direct_absorption_at_1_per_μm_eV": 3.55, "onset_above_band_gap_eV": 0.22, "onset_of_direct_absorption_at_10_per_μm_eV": 3.79, "direct_absorption_at_589_nm_per_μm": 0, "efficiency_of_an_ideal_solar_cell_0.5_μm_thick_by_direct_absorption_percent": 1.2}, "structure": {"cell": {"a": 5.466, "b": 5.627, "c": 9.611, "beta": 124.18}, "sites": [["Ce", "2a", 0, 0, 0], ["Cd", "4e", 0.2581, 0.0446, 0.7472], ["Mn", "2d", 0.5, 0, 0.5], ["O", "4e", 0.1625, 0.059, 0.2739], ["O", "4e", 0.2659, 0.6777, 0.052], ["O", "4e", 0.3984, 0.2172, 0.0682]], "relaxed_in": "r²SCAN+U (U = 1 eV on Ce and 1.7 eV on Mn)", "starting_structure": "a calculated one from the Alexandria database"}, "ground_state": {"method": "r²SCAN+U", "program": "dft", "energy_above_hull_meV_per_atom": 108, "magnetic_order": "antiferromagnetic"}, "notes_on_the_results": {"notes": ["Every transition is moved up by 1.19 eV, which makes the least direct gap 3.32 eV, as in HSE06. That is also its band gap.", "The transition across r²SCAN+U's least direct gap, at the zone-boundary point k = (0.5, 0, 0), is forbidden or nearly so: its Kane energy 2|p|²/m is under 0.01 eV. The first transition at that point whose mean Kane energy is 1 eV or more lies 2.10 eV higher.", "The polarisations' onsets lie close together: their spread, from where one reaches 1 per μm to where all do, is 0.06 eV.", "Up to 10 eV, the mean ε₂, smoothed by 0.1 eV, has peaks of 6.5 at 4.5 eV, 7.4 at 5.5 eV and 4.5 at 8.4 eV."]}, "run_times": {"this_property": ["HSE06 single point with band energies (20 atoms, 36 k-points, bands at 9 k-points, spin-polarised): 12 min on 16 vCPUs (Intel Xeon).", "r²SCAN+U single point with independent-particle optics, 2 runs (20 atoms, 150 k-points, spin-polarised): 81 s (1 k-point for the optics, 62 empty bands) and 31 min (90 empty bands, k·p interpolation between the k-points) on 16 vCPUs (Intel Xeon).", "Together these used 12 vCPU-hours."]}}